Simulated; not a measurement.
{"formula": "Cu3Ag4", "space_group": "I4/mmm", "property": "Bader charges", "method": {"name": "r²SCAN, with Bader's analysis of the density", "program": "our DFT code", "known_error": "In our tests on over 100 crystals, our DFT code's and VASP's mean charges of an element differed by 0.01 e in the median, and by about 0.3 e at most, in perchlorates, where our DFT code's match a calculation with all the electrons."}, "notes": ["Sites are numbered by element in the order of the structure's list, and are given only where an element's atoms differ by 0.05 e or more.", "A Bader charge is not an oxidation state: in a salt it's usually smaller, and in an alloy it also counts how the atoms share the space.", "Our own script averages the atoms' charges, and gives any maximum of the density on a bond between two like atoms of a non-metal or metalloid to those atoms.", "Electrons between the atoms, as in an electride, count as an atom's unless the density has a maximum there."], "structure": {"cell": {"a": 2.868, "c": 25.171}, "sites": [["Cu", "2a", 0, 0, 0], ["Cu", "4e", 0, 0, 0.4447], ["Ag", "4e", 0, 0, 0.1256], ["Ag", "4e", 0, 0, 0.2914]], "relaxed_in": "r²SCAN", "starting_structure": "a calculated one from the Open Quantum Materials Database"}, "values": {"mean_charges_e": {"Cu": 0.04, "Ag": -0.03}, "charges_of_unlike_sites_e": {"Cu1": -0.01, "Cu2": 0.06, "Ag1": -0.05, "Ag2": 0.0}, "mean_basin_volumes_Å3": {"Cu": 11.9, "Ag": 16.9}}, "ground_state": {"method": "r²SCAN", "program": "our DFT code", "energy_above_hull_meV_per_atom": 52, "magnetic_order": "none"}, "run_times": {"this_property": ["Our DFT code, r²SCAN single point with Bader charges (7 atoms, 900 k-points): 29 s on 4 vCPUs (AMD EPYC)."]}}